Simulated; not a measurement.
{"formula": "SrPuN2", "space_group": "R-3m", "property": "effective masses", "method": {"name": "r²SCAN without spin–orbit coupling or phonons, as the bare bands' conductivity masses, averaged over each edge's carriers at 300 K", "program": "The DFT code and BoltzTraP2 26.3.1", "known_error": "We have no test on magnets or on f bands, whose masses depend strongly on the functional."}, "notes": ["A carrier's mass is the harmonic mean over directions.", "The distance to the next band is the least at one k-point, among the states within 0.1 eV of the edge.", "A density-of-states mass is that of one band with both spins which would hold as many carriers.", "The moments are held in their order, which a real crystal may have lost at 300 K. Another order, even of nearly the same energy, can halve or double a heavy mass.", "In reality an actinide's 5f bands are much changed by spin–orbit coupling and by correlation, which are left out, so the figures for any edge that is made of them are only a rough guide.", "Coordinates of k are in the reciprocal axes of the conventional cell.", "The remaining notes are on the crystal's structure and ground state.", "A partly filled 5f shell has several states in r²SCAN, and a calculation can end in one that is up to 0.1 eV per atom above the lowest, with another gap and another ranking of the magnetic orders.", "r²SCAN puts the filled 5f levels of plutonium too high and the empty ones too low, so the real gap may be much wider than r²SCAN's.", "With spin–orbit coupling a gap in r²SCAN is usually too narrow, so it needn't be nearer the real one than the gap without.", "r²SCAN can choose the wrong magnetic order, or give one to a crystal that really has none."], "caution": "Some of these results are doubtful; see the notes after them.", "structure": {"cell": {"a": 3.592, "c": 17.732}, "sites": [["Sr", "3a", 0, 0, 0], ["Pu", "3b", 0, 0, 0.5], ["N", "6c", 0, 0, 0.2336]], "relaxed_in": "r²SCAN", "starting_structure": "a calculated one from the Alexandria database"}, "values": {"electron_mass_mₑ": 0.79, "electron_masses_by_direction_mₑ": {"in the ab plane": 1.1, "along c": 0.5}, "electron_density_of_states_mass_mₑ": 0.95, "effective_density_of_conduction_states_at_300_K_per_cm3": 2.3e+19, "conduction_bottom_at": "zone-boundary point k = (0, 0.5, 1)", "distance_to_the_next_conduction_band_of_its_spin_eV": 0.23, "distance_to_the_conduction_bottom_of_the_other_spin_eV": 0.44, "hole_mass_mₑ": 1.1, "hole_masses_by_direction_mₑ": {"in the ab plane": 1.9, "along c": 0.62}, "hole_density_of_states_mass_mₑ": 1.9, "effective_density_of_valence_states_at_300_K_per_cm3": 6.4e+19, "valence_top_at": "zone-boundary point k = (0, 0.5, 1)", "distance_to_the_next_valence_band_of_its_spin_eV": 0.48, "distance_to_the_valence_top_of_the_other_spin_eV": 1.14}, "ground_state": {"method": "r²SCAN", "program": "dft", "energy_above_hull_meV_per_atom": 0, "magnetic_order": "ferromagnetic"}, "notes_on_the_results": {"notes": ["Spin–orbit coupling, which is left out, takes much of r²SCAN's gap, so the real masses may be far from these, and even several times lighter.", "The gap of these bands, 0.33 eV, is well under HSE06's, 1.16, so their edges may be other states than the real ones, or have other shapes.", "The remaining notes are on the crystal's structure and ground state.", "The ground state's moments on plutonium are the spins alone, without the orbital moments that spin–orbit coupling brings. The real moments on plutonium, and their order, may be quite different, or they may vanish.", "The gap depends on the magnetic order: on the k-points of the final runs in r²SCAN, an order with opposed spins at +5.5 meV per Pu has a gap about 0.4 eV wider than the given order's."]}, "run_times": {"this_property": ["r²SCAN single point with band energies, 5 runs (4 atoms, 784 k-points, spin-polarised): from 19 s (bands at 213 k-points) to 39 s (bands at 320 k-points) on 4 vCPUs, summing to 2.2 min.", "BoltzTraP2, band interpolation and Boltzmann transport (4 atoms, 5 bands, 535 irreducible k-points): 10 s on 4 vCPUs (Intel Xeon).", "Together these used 9.5 vCPU-minutes."]}}